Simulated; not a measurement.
{"formula": "UBr2F", "space_group": "R3m", "property": "electric field gradients and quadrupole couplings", "method": {"name": "r²SCAN+rVV10", "program": "dft", "known_error": "In our tests on 74 crystals, none a known magnet or with a U, 83 quadrupole couplings lay typically 10% from the measured ones, but small ones can be far off, and in four salts with nearly degenerate d orbitals Fe's Mössbauer splittings were mostly 1.6 to 3 times too large."}, "notes": ["The gradients are for atoms at rest. Vzz is the tensor's principal value of largest size. A coupling is the size of eQVzz/h, for the isotope's tabulated quadrupole moment Q (Stone, IAEA, INDC(NDS)-0833, 2021). A site's number counts its element's sites in the structure's order.", "Spin–orbit coupling is left out, which can move the gradients at and beside U. In our tests it moved some heavy elements' by next to nothing, and Bi's in Bi₂Se₃ by over half.", "The gradients are those of the magnetic state, whose order, uneven filling of the orbitals or slight distortion can give a site a gradient or an asymmetry that the structure's symmetry forbids. Where it makes a site's atoms differ, the largest is given. An NQR line leaves out the hyperfine field of that order, which would split it.", "The remaining notes are on the crystal's structure and ground state.", "A partly filled 5f shell has several states in r²SCAN, and a calculation can end in one that is up to 0.1 eV per atom above the lowest, with another gap and another ranking of the magnetic orders.", "The ground state's moments on uranium are the spins alone, without the orbital moments that spin–orbit coupling brings. The real moments on uranium, and their order, may be quite different, or they may vanish.", "r²SCAN puts the filled 5f levels of uranium too high and the empty ones too low, so the real gap may be much wider than r²SCAN's, as it was by 1.5 to 2 eV in our tests of three dioxides.", "With spin–orbit coupling a gap in r²SCAN+rVV10 is usually too narrow, so it needn't be nearer the real one than the gap without.", "r²SCAN+rVV10 can choose the wrong magnetic order, or give one to a crystal that really has none."], "caution": "The crystal's structure or ground state is in some doubt; see the notes after the results.", "values": {"sites": {"U": {"Vzz_1e21_V_per_m2": null}, "Br1": {"Vzz_1e21_V_per_m2": 1.85, "asymmetry": 0.27, "Vzz_axis": "at 57° to its shortest bond (to U)", "isotope": "79Br", "quadrupole_coupling_size_MHz": 13.8, "highest_NQR_line_MHz": 6.99}, "Br2": {"Vzz_1e21_V_per_m2": 1.83, "asymmetry": 0.3, "Vzz_axis": "at 56° to its shortest bond (to U)", "isotope": "79Br", "quadrupole_coupling_size_MHz": 13.7, "highest_NQR_line_MHz": 6.94}, "F": {"Vzz_1e21_V_per_m2": -4.82, "asymmetry": 0.01}}}, "structure": {"cell": {"a": 4.177, "c": 20.87}, "sites": [["U", "3a", 0, 0, 0], ["Br", "3a", 0, 0, 0.2401], ["Br", "3a", 0, 0, 0.4265], ["F", "3a", 0, 0, 0.6666]], "relaxed_in": "r²SCAN+rVV10", "starting_structure": "a calculated one from the Alexandria database"}, "ground_state": {"method": "r²SCAN+rVV10", "program": "dft", "energy_above_hull_meV_per_atom": 0, "magnetic_order": "ferromagnetic", "kind_of_order_is_decided_in_this_method": false}, "notes_on_the_results": {"notes": ["In 10²¹ V/m², Vzz comes out as +34.9 (asymmetry 0.02) at U. That isn't given as a value, since the f shell may be partly filled, and this calculation can't be relied on for which of its orbitals are filled.", "By Löwdin's projections, Br1's p orbital along the axis of Vzz holds 1.77 electrons, and the two across it 1.78 each on average; Br2's p orbital along the axis of Vzz holds 1.77 electrons, and the two across it 1.78 each on average. These counts move charge from anions to cations, so they compare only between sites with like neighbours, and to about 0.03 electron. In our tests an imbalance of under 0.2 electron followed the gradient poorly.", "The remaining notes are on the crystal's structure and ground state.", "The magnetic order is undecided, since the lowest states are too close to rank with confidence.", "The gap depends on the order: in r²SCAN+rVV10 and on the same k-points, another state, with opposed spins and no net moment, has a gap that is 0.31 eV wider.", "A distortion to a lower symmetry shifts atoms by up to 0.02 Å, which is averaged out in the structure that is given."]}, "run_times": {"this_property": ["r²SCAN+rVV10 single point with electric field gradients (16 atoms, 128 k-points, spin-polarised): 24 min on 16 vCPUs (Intel Xeon).", "r²SCAN+rVV10 single point (16 atoms, 128 k-points, spin-polarised): 9.8 min on 16 vCPUs (AMD EPYC).", "Together these used 9.1 vCPU-hours."]}}